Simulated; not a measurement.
{"formula": "C11H10ClNO3", "space_group": "P2_1", "property": "relaxed structure and formation energy", "method": {"name": "r²SCAN+rVV10", "program": "dft", "known_error": "On molecular and organic crystals with hydrogen in our tests, none with a Hubbard U, it put 14 formation energies 0.1 eV per atom below their measured enthalpies, and made volumes 5% too small, on average. Its competing phases and elements may have used any of our builds. Put on one zero, their energies agreed within 0.13 meV per atom in nine of ten, but about one magnetic run in fifty ended in another state."}, "notes": ["The hull is built from a list of measured and predicted phases of these elements, in the same method. Most of those were relaxed by a learned potential and then loosely by DFT, which in a few left the potential's cell as it was.", "The formation energy leaves out zero-point energy, which matters with so much hydrogen, and in our tests those of compounds rich in N–H bonds lay 0.06 to 0.19 eV per atom below their measured enthalpies.", "The cohesive energy is relative to free atoms, and not to free molecules.", "An organic compound can lie far above the hull and still keep, since its bonds change only over high barriers.", "The groups are judged by their atoms' distances, and leave out bonds to metals.", "A label such as C1 counts that element's sites, in the structure's order.", "The formation energy is relative to graphite, H₂ molecules, O₂ molecules, N₂ molecules and Cl₂ molecules.", "Our list of phases has no other structure of this formula, so none was compared.", "In a crystal of molecules, the gap in r²SCAN+rVV10 was typically 35 to 45% narrower than by G₀W₀ in our tests."], "structure": {"cell": {"a": 6.237, "b": 7.153, "c": 11.607, "beta": 102.53}, "sites": [["C", "2a", 0.0251, 0, 0.0388], ["C", "2a", 0.0611, 0.5692, 0.4636], ["C", "2a", 0.1185, 0.9314, 0.1504], ["C", "2a", 0.1366, 0.9809, 0.9485], ["C", "2a", 0.1707, 0.0454, 0.6033], ["C", "2a", 0.3255, 0.8496, 0.1748], ["C", "2a", 0.343, 0.8928, 0.9683], ["C", "2a", 0.4107, 0.877, 0.7601], ["C", "2a", 0.4355, 0.8323, 0.0836], ["C", "2a", 0.4226, 0.3232, 0.3085], ["C", "2a", 0.4681, 0.8594, 0.8786], ["H", "2a", 0.0669, 0.667, 0.5355], ["H", "2a", 0.0596, 0.0347, 0.8626], ["H", "2a", 0.0639, 0.8677, 0.7158], ["H", "2a", 0.132, 0.4361, 0.4992], ["H", "2a", 0.1342, 0.5671, 0.9775], ["H", "2a", 0.1635, 0.6218, 0.4056], ["H", "2a", 0.3992, 0.799, 0.2625], ["H", "2a", 0.3665, 0.3066, 0.089], ["H", "2a", 0.4019, 0.2125, 0.4588], ["H", "2a", 0.4034, 0.268, 0.8985], ["O", "2a", 0.2255, 0.3399, 0.269], ["O", "2a", 0.3279, 0.131, 0.5791], ["O", "2a", 0.4887, 0.7499, 0.5879], ["N", "2a", 0.201, 0.925, 0.6955], ["Cl", "2a", 0.0287, 0.4467, 0.7392]], "relaxed_in": "r²SCAN+rVV10", "before_relaxation": {"source": "a measured one from the Crystallography Open Database", "space_group": "P2_1", "cell": {"a": 6.244, "b": 7.545, "c": 11.813, "beta": 100.47}, "sites": [["C", "2a", 0.0201, 0, 0.0294], ["C", "2a", 0.038, 0.5945, 0.4597], ["C", "2a", 0.1089, 0.9316, 0.1378], ["C", "2a", 0.1323, 0.9801, 0.9407], ["C", "2a", 0.1874, 0.0606, 0.6065], ["C", "2a", 0.3095, 0.8531, 0.1558], ["C", "2a", 0.3337, 0.8933, 0.9546], ["C", "2a", 0.4067, 0.8805, 0.7525], ["C", "2a", 0.422, 0.833, 0.0683], ["C", "2a", 0.4299, 0.3236, 0.3204], ["C", "2a", 0.4613, 0.8592, 0.8662], ["H", "2a", 0.0295, 0.6676, 0.5252], ["H", "2a", 0.0726, 0.0259, 0.8688], ["H", "2a", 0.086, 0.8929, 0.7071], ["H", "2a", 0.1059, 0.4838, 0.4851], ["H", "2a", 0.1134, 0.5582, 0.9823], ["H", "2a", 0.1227, 0.6537, 0.4109], ["H", "2a", 0.3701, 0.8129, 0.2291], ["H", "2a", 0.3988, 0.3164, 0.1076], ["H", "2a", 0.4343, 0.2407, 0.4607], ["H", "2a", 0.4418, 0.2791, 0.9175], ["O", "2a", 0.2379, 0.3281, 0.2869], ["O", "2a", 0.351, 0.1393, 0.589], ["O", "2a", 0.4735, 0.7651, 0.5782], ["N", "2a", 0.2032, 0.9377, 0.6907], ["Cl", "2a", 0.0425, 0.4481, 0.7533]]}}, "values": {"formation_energy_eV_per_atom": -0.293, "energy_above_hull_meV_per_atom": 239, "cohesive_energy_eV_per_atom": 5.02, "band_gap_eV": 2.94, "gap_is_direct": true, "least_direct_gap_eV": 2.94, "density_g_per_cm3": 1.57, "volume_Å3_per_atom": 9.72, "magnetic_order": "none", "covalent_groups_of_non_metals_per_formula_unit": {"C11H10ClNO3": 1}, "dimensions_of_bonding": 0, "is_polar": true, "nearest_neighbours_Å": {"H–O": 1.0, "H–N": 1.02, "C–H": 1.08, "C–O": 1.22, "C–C": 1.35, "C–Cl": 1.73}, "neighbours": {"C1, C4, C6, C9 and C11": "1 H at 1.08 to 1.09 Å and 2 C at 1.35 to 1.45 Å (C–C–C 118 to 131°)", "C2": "3 H (1 at 1.08 and 2 at 1.09 Å) and 1 C at 1.49 Å", "C3": "2 C at 1.39 Å (121° apart) and 1 Cl at 1.73 Å", "C5": "1 O at 1.24 Å, 1 N at 1.36 Å and 1 C at 1.49 Å", "C7": "3 C (2 at 1.41 and 1 at 1.45 Å)", "C8": "2 C at 1.35 and 1.49 Å and 1 N at 1.40 Å", "C10": "2 O at 1.22 and 1.32 Å (125° apart) and 1 C at 1.49 Å", "H1, H2, H4, H5, H6, H7, H8 and H10": "1 C at 1.08 to 1.09 Å", "H3": "1 N at 1.02 Å, facing 1 O at 1.86 Å (N–H···O 160°)", "H9": "1 O at 1.00 Å, facing 1 O at 1.67 Å (O–H···O 154°)", "O1 and O2": "1 C at 1.22 to 1.24 Å", "O3": "1 H at 1.00 Å and 1 C at 1.32 Å", "N": "1 H at 1.02 Å and 2 C at 1.36 and 1.40 Å (C–N–C 122°)", "Cl": "1 C at 1.73 Å"}, "lowest_mixture_of_other_formulas": [{"formula": "C", "share_of_atoms": 0.423}, {"formula": "H2O", "space_group": "R-3", "share_of_atoms": 0.346, "formation_energy_eV_per_atom": -1.067, "structure_is_from": "the Materials Project"}, {"formula": "NH4Cl", "space_group": "P-43m", "share_of_atoms": 0.231, "formation_energy_eV_per_atom": -0.706, "structure_is_from": "the Materials Project"}], "energy_above_that_mixture_meV_per_atom": 239}, "measured": ["Measured at 298 K: a = 6.244 Å, b = 7.545 Å, c = 11.813 Å and β = 100.47° (Tian et al., Acta Crystallographica E, 2009; COD 2224120). The relaxed volume is 7.6% smaller. In the measured cell, the relaxed fractional coordinates put every atom but H within 0.25 Å of its measured place, and every H within 0.41 Å. A measured place of H is often rough, above all where it was found with X-rays, which hardly see H and put it too near the atom that it is bonded to."], "notes_on_the_results": {"notes": ["DFT reaches this structure both by itself and after a learned potential has taken the relaxation's first steps. No distortion of lower symmetry was looked for, except any that an order of spins or orbitals brings, so the crystal may be unstable against one.", "Its volume ends 8% smaller than in the measured structure from which it began. The calculation leaves out thermal and zero-point expansion.", "The strongest bonds, judged by their lengths, form separate C₁₁H₁₀O₃NCl groups, and the shortest contact between those is H–O at 1.67 Å. Between atoms other than H it is O–O at 2.60 Å.", "No moments survive from a start with parallel spins.", "The band gap is direct, at the zone-boundary point k = (0, 0, 0.5). Here k is in the reciprocal axes of the conventional cell."]}, "run_times": {"relaxation_and_ground_state": ["The learned potential PET-MAD, first guess at the structure, which DFT may not use (52 atoms): 33 s on 4 vCPUs (AMD EPYC).", "r²SCAN+rVV10 single point, 2 runs (52 atoms, spin-polarised): 15 s (16 k-points) and 19 s (24 k-points) on 16 vCPUs (AMD EPYC).", "r²SCAN+rVV10 relaxation, 5 runs (52 atoms): from 12 s (24 k-points, 2 steps) to 44 s (16 k-points, 16 steps) on 16 vCPUs (AMD EPYC), summing to 2.0 min.", "r²SCAN+rVV10 single point with band energies, 2 runs (52 atoms, 24 k-points): 20 s (bands at 28 k-points) and 25 s (bands at 76 k-points) on 16 vCPUs (AMD EPYC).", "Together these used 56 vCPU-minutes."]}}